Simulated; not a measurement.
{"formula": "La2Y3", "space_group": "Pnma", "property": "Bader charges", "method": {"name": "r²SCAN, with Bader's analysis of the density", "program": "our DFT code", "known_error": "In our tests on over 100 crystals, our DFT code's and VASP's mean charges of an element differed by 0.01 e in the median, and by about 0.3 e at most, in perchlorates, where our DFT code's match a calculation with all the electrons."}, "notes": ["Sites are numbered by element in the order of the structure's list, and are given only where an element's atoms differ by 0.05 e or more.", "A Bader charge is not an oxidation state: in a salt it's usually smaller, and in an alloy it also counts how the atoms share the space.", "Our own script averages the atoms' charges, and gives any maximum of the density on a bond between two like atoms of a non-metal or metalloid to those atoms.", "The remaining notes are on the crystal's structure and ground state.", "r²SCAN can give a metal moments that are too large, or that the real one lacks, and can choose the wrong order."], "caution": "Some of these results are doubtful; see the notes after them.", "values": {"mean_charges_e": null}, "structure": {"cell": {"a": 11.8, "b": 3.636, "c": 16.53}, "sites": [["La", "4c", 0.1338, 0.25, 0.0411], ["La", "4c", 0.1331, 0.25, 0.6423], ["Y", "4c", 0.1056, 0.25, 0.4357], ["Y", "4c", 0.3687, 0.25, 0.3341], ["Y", "4c", 0.3802, 0.25, 0.7465]], "relaxed_in": "r²SCAN", "starting_structure": "a calculated one from the Alexandria database"}, "ground_state": {"method": "r²SCAN", "program": "our DFT code", "energy_above_hull_meV_per_atom": 54, "magnetic_order": "antiferromagnetic"}, "notes_on_the_results": {"notes": ["A run for this analysis departs from the ground state's: a moment differs by 0.28 μB. So one of the two isn't converged, or they are in different states. For that reason its figures, which follow, don't count as the crystal's values.", "Bader charges, in e, as each element's mean: La −0.40 and Y +0.27.", "Where an element's atoms differ, their charges by site are: La1 +0.09, La2 −0.89, Y1 +0.24, Y2 +0.20 and Y3 +0.37.", "The atoms' regions have mean volumes, in Å³, of: La 41.0 and Y 31.8.", "The remaining notes are on the crystal's structure and ground state.", "Another structure of this formula, one from Alexandria in space group R-3m, lies 28 meV per atom below the crystal."]}, "run_times": {"this_property": ["Our DFT code, r²SCAN single point with Bader charges, 2 runs (20 atoms, 120 k-points, spin-polarised): 8.3 to 11 min each on 16 vCPUs (AMD EPYC)."]}}